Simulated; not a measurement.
{"formula": "Sr3AlSb3", "space_group": "Cmce", "property": "a calculation that gave no result", "of": {"calculation": "the study of a defect in HSE06", "settings": {"put": "Er", "on": "Sr"}}, "method": {"name": "the study of a defect in HSE06, for the crystal as relaxed in r²SCAN+rVV10", "program": "VASP 6.6.1"}, "notes": ["The remaining notes are on the crystal's structure and ground state.", "Without spin–orbit coupling, a narrow gap in r²SCAN+rVV10 of a compound of Sb, Te, Hg or Tl can be too wide as well as too narrow.", "With spin–orbit coupling a gap in r²SCAN+rVV10 is usually too narrow, so it needn't be nearer the real one than the gap without."], "caution": "The crystal's structure or ground state is in some doubt; see the notes after the results.", "structure": {"cell": {"a": 20.421, "b": 6.906, "c": 13.524}, "sites": [["Sr", "8f", 0, 0.1888, 0.1466], ["Sr", "16g", 0.1758, 0.1968, 0.8703], ["Al", "8d", 0.4138, 0, 0], ["Sb", "8f", 0, 0.2125, 0.3929], ["Sb", "16g", 0.1605, 0.2115, 0.6223]], "relaxed_in": "r²SCAN+rVV10", "starting_structure": "a calculated one from the Materials Project"}, "ground_state": {"method": "r²SCAN+rVV10", "program": "our DFT code", "energy_above_hull_meV_per_atom": 0, "magnetic_order": "none"}, "notes_on_the_results": {"notes": ["Not enough of the hybrid's runs finished soundly to give an energy.", "The remaining notes are on the crystal's structure and ground state.", "The ground state's band edges weren't searched for again with spin–orbit coupling, so its gap with that may be too wide."]}, "run_times": {"this_calculation": ["Our DFT code, r²SCAN single point (28 atoms, 12 k-points): 20 s on 4 vCPUs (Intel Xeon).", "Our DFT code, r²SCAN single point (28 atoms, 48 k-points): 72 s on 16 vCPUs (Intel Xeon).", "Our DFT code, r²SCAN single point with band energies, 3 runs (28 atoms): from 20 s (45 k-points, bands at 4 k-points) to 64 s (45 k-points, bands at 49 k-points) on 16 vCPUs (Intel Xeon), summing to 1.9 min.", "Our DFT code, HSE06 single point (28 atoms, 6 k-points): 78 s on 32 vCPUs (Intel Xeon).", "Our DFT code, r²SCAN DFPT Γ-point phonons, permittivity and Born charges with their ground state (28 atoms, 45 k-points, 128-point k-mesh for the field's response in a reduced basis): 33 min on 32 vCPUs (Intel Xeon).", "pydefect, finite-size charge corrections, 9 runs: 2 to 3 s each on 4 vCPUs (AMD EPYC), summing to 24 s."]}}